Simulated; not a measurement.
{"formula": "K2BiInO4", "space_group": "P2/m", "property": "relaxed structure and formation energy", "method": {"name": "r²SCAN", "program": "dft", "known_error": "On oxides and halides in our tests, it missed measured formation enthalpies by 0.07 eV per atom and volumes by 1% on average. Its competing phases and elements may have used any of our builds. Put on one zero, their energies agreed within 0.13 meV per atom in nine of ten, but about one magnetic run in fifty ended in another state."}, "notes": ["A learned potential took the relaxation's first steps, and DFT finished it. No distortion of lower symmetry was looked for, except any that an order of spins or orbitals brings, so the crystal may be unstable against one.", "The values with spin–orbit coupling rest on a further run, with no atom moved. All the others leave it out. In our tests on four compounds of Pb, formation energies lay 0.12 eV per atom below measured enthalpies on average without the coupling, and 0.03 below with it.", "The hull is built from a list of measured and predicted phases of these elements, in the same method. Most of those were relaxed by a learned potential and then loosely by DFT, which in a few left the potential's cell as it was.", "Without spin–orbit coupling, which lowers free atoms of Tl, Pb, Bi and Po, the cohesive energy is too high.", "A label such as K1 counts that element's sites, in the structure's order.", "The formation energy is relative to bcc K, rhombohedral Bi, tetragonal In and O₂ molecules.", "Our list of phases has no other structure of this formula, so none was compared.", "The gap of an oxide of Zn, Cd, In or tetravalent Sn in r²SCAN is often half the real one.", "With spin–orbit coupling a gap in r²SCAN is usually too narrow, so it needn't be nearer the real one than the gap without."], "values": {"formation_energy_eV_per_atom": -1.574, "energy_above_hull_meV_per_atom": 82, "cohesive_energy_eV_per_atom": 3.79, "band_gap_eV": 2.03, "gap_is_direct": false, "least_direct_gap_eV": 2.67, "density_g_per_cm3": 6.05, "volume_Å3_per_atom": 15.98, "magnetic_order": "none", "formation_energy_with_spin_orbit_eV_per_atom": -1.515, "band_gap_with_spin_orbit_eV": 1.74, "least_direct_gap_with_spin_orbit_eV": 2.38, "dimensions_of_bonding": 3, "is_polar": false, "nearest_neighbours_Å": {"In–O": 2.23, "Bi–O": 2.39, "K–O": 2.69}, "neighbours": {"K1": "6 O (4 at 2.81 and 2 at 2.83 Å) [KO₆ octahedron, angles 76 to 104°]", "K2": "6 O (4 at 2.69 and 2 at 2.70 Å) [KO₆ octahedron, angles 75 to 105°]", "Bi": "6 O at 2.39 Å [BiO₆ octahedron, angles 80 to 100°]", "In": "6 O (2 at 2.23 and 4 at 2.27 Å) [InO₆ octahedron, angles 81 to 99°]", "O1": "1 In at 2.23 Å, 2 Bi at 2.39 Å and 3 K (2 at 2.69 and 1 at 2.83 Å)", "O2": "2 In at 2.27 Å, 1 Bi at 2.39 Å and 3 K (1 at 2.70 and 2 at 2.81 Å)"}, "shortest_distances_of_other_pairs_Å": {"K–K": 3.45, "Bi–Bi": 3.45, "In–In": 3.45, "Bi–In": 3.47, "K–Bi": 3.66, "K–In": 3.66}, "lowest_mixture_of_other_formulas": [{"formula": "KBiO2", "space_group": "C2/c", "share_of_atoms": 0.5, "formation_energy_eV_per_atom": -1.496, "structure_is_from": "the Materials Project"}, {"formula": "KInO2", "space_group": "R-3m", "share_of_atoms": 0.5, "formation_energy_eV_per_atom": -1.816, "structure_is_from": "the Materials Project"}], "energy_above_that_mixture_meV_per_atom": 82}, "structure": {"cell": {"a": 6.024, "b": 3.447, "c": 6.463, "beta": 107.77}, "sites": [["K", "1a", 0, 0, 0], ["K", "1e", 0.5, 0.5, 0], ["Bi", "1f", 0, 0.5, 0.5], ["In", "1g", 0.5, 0, 0.5], ["O", "2m", 0.2533, 0, 0.6961], ["O", "2n", 0.2858, 0.5, 0.3115]], "relaxed_in": "r²SCAN", "before_relaxation": {"source": "a calculated one from the Alexandria database", "space_group": "P2/m", "cell": {"a": 6.085, "b": 3.494, "c": 6.548, "beta": 107.78}, "sites": [["K", "1a", 0, 0, 0], ["K", "1e", 0.5, 0.5, 0], ["Bi", "1f", 0, 0.5, 0.5], ["In", "1g", 0.5, 0, 0.5], ["O", "2m", 0.2512, 0, 0.6964], ["O", "2n", 0.2843, 0.5, 0.311]]}}, "notes_on_the_results": {"notes": ["Through its 6 O, Bi shares edges with 2 Bi and 4 In. Through its 6 O, In shares edges with 4 Bi and 2 In. That count leaves out K.", "No moments survive from a start with parallel spins.", "The band gap is indirect, from the zone-boundary point k = (0, 0.5, 0.5) to the zone-boundary point k = (0, 0, 0.5). The least direct gap lies at the zone-boundary point k = (0, 0, 0.5). Here k is in the reciprocal axes of the conventional cell."]}, "run_times": {"relaxation_and_ground_state": ["The learned potential PET-MAD, first guess at the structure, which DFT may not use (8 atoms): 10 s on 4 vCPUs (Intel Xeon).", "r²SCAN single point, 3 runs (8 atoms): from 6 s (72 k-points, spin-polarised) to 11 s (300 k-points) on 4 vCPUs (Intel Xeon), summing to 23 s.", "r²SCAN relaxation (8 atoms, 72 k-points, 5 steps): 9 s on 4 vCPUs (Intel Xeon).", "r²SCAN single point with band energies, 2 runs (8 atoms, 72 k-points): 8 s (bands at 139 k-points) and 9 s (bands at 31 k-points) on 4 vCPUs (Intel Xeon).", "r²SCAN+SOC single point with band energies (8 atoms, 50 k-points, bands at 14 k-points): 11 s on 4 vCPUs (Intel Xeon).", "r²SCAN+SOC single point with band energies (8 atoms, 50 k-points, with a search for the band edges over many further k-points): 8 s on 16 vCPUs (Intel Xeon).", "Together these used 6.8 vCPU-minutes."]}}